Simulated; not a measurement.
{"material": "amorphous Si₃₆Ca₃₅Al₂₉ oxide", "nominal_atomic_percent": {"Al": 11.58, "Ca": 13.97, "O": 60.08, "Si": 14.37}, "how_its_cells_were_made": "The learned potential PET-MAD-S 1.6 cooled 6 melts of about 102 atoms (starting temperature 3700 to 4300 K) at 82 to 95 K/ps, with its pressure corrected to DFT's, to 45% of their starting temperature, and then to 300 K in a few ps. VASP, in r²SCAN+rVV10 without spin, then relaxed each glass's atoms and volume at 0 K. Springs kept the hot anions from pairing. So fast a quench leaves more disorder than a real glass has, and the composition may really crystallise or unmix.", "cell": "Number 1 of 6. One cell's values scatter about the glass's.", "atoms_in_the_cell": {"Al": 12, "Ca": 14, "O": 60, "Si": 14}, "structure": {"method": "A learned potential's quench, last relaxed in r²SCAN+rVV10 by our DFT code.", "cubic_cell_side_angstrom": 10.86, "positions_angstrom": {"Al": [[7.36, 4.34, 8.5], [7.46, 2.65, 1.36], [3.94, 2.02, 4.05], [4.49, 2.71, 0.47], [5.51, 7.07, 3.08], [2.16, 5.68, 7.31], [2.49, 4.49, 4.98], [2.85, 0.22, 2.07], [7.91, 7.6, 2.84], [3.4, 7.91, 10.47], [0.96, 7.74, 8.65], [4.42, 5.18, 9.65]], "Ca": [[2.34, 5.56, 1.58], [7.02, 6.35, 0.08], [10.35, 5.25, 3.45], [5.85, 8.9, 8.61], [2.98, 2.66, 7.64], [7.95, 2.9, 5.54], [0.07, 9.6, 2.21], [9.15, 6.22, 7.11], [2.32, 8.12, 5.2], [5.54, 5.51, 5.63], [9.2, 1.68, 8.81], [0.56, 2.28, 3.43], [10.62, 10.47, 7.02], [6.35, 10.4, 0.69]], "O": [[7.61, 10.81, 4.3], [3.32, 4.83, 8.31], [6.24, 10.04, 6.45], [3.77, 9.43, 9.61], [10.19, 3.37, 4.95], [1.76, 10.42, 0.74], [8.75, 5.26, 9.27], [3.67, 10.34, 7.14], [6.92, 6.87, 4.13], [3.48, 3.1, 5.33], [3.2, 5.89, 5.71], [6.78, 4.27, 1.75], [8.84, 6.52, 1.75], [1.31, 4.27, 6.41], [9.46, 10.4, 9.23], [3.87, 4.4, 0.3], [4.59, 2.44, 9.48], [10.83, 3.59, 9.81], [1.65, 4.62, 3.52], [2.27, 9.49, 3.07], [8.65, 9.0, 6.02], [0.36, 1.51, 0.08], [1.36, 9.55, 8.35], [9.18, 8.6, 3.46], [4.38, 10.17, 1.92], [7.25, 4.99, 6.9], [0.29, 9.13, 5.24], [8.07, 2.1, 2.92], [4.32, 8.13, 3.82], [3.03, 1.63, 0.73], [10.79, 3.62, 1.73], [7.67, 8.37, 9.77], [4.61, 2.89, 2.61], [8.24, 10.59, 1.69], [8.81, 2.61, 0.2], [7.17, 2.58, 8.56], [1.83, 7.38, 10.12], [4.68, 0.63, 4.85], [6.16, 0.16, 9.27], [10.03, 7.97, 8.55], [0.43, 5.77, 8.34], [0.6, 1.81, 6.91], [5.22, 1.56, 7.23], [9.95, 8.45, 0.28], [10.66, 5.85, 0.02], [10.13, 0.5, 3.38], [2.36, 0.82, 9.17], [4.76, 5.49, 3.02], [6.07, 1.85, 0.68], [4.72, 6.97, 9.84], [0.5, 7.11, 2.17], [2.52, 1.32, 3.34], [9.95, 6.75, 5.15], [8.5, 0.73, 6.62], [6.47, 7.86, 1.81], [1.95, 7.4, 7.25], [6.26, 3.82, 4.4], [3.54, 7.71, 1.38], [6.12, 4.86, 9.54], [9.58, 3.63, 7.39]], "Si": [[2.79, 10.19, 8.56], [3.65, 8.84, 2.53], [5.83, 1.66, 8.81], [8.55, 0.54, 3.04], [9.79, 8.34, 4.94], [10.83, 3.23, 6.45], [9.22, 8.88, 9.66], [7.77, 10.39, 5.84], [10.37, 5.11, 9.48], [1.84, 0.92, 10.73], [5.66, 4.12, 2.94], [10.39, 2.9, 0.38], [4.94, 0.23, 6.34], [10.24, 7.02, 1.03]]}}, "density": {"method": "The volume that VASP's r²SCAN+rVV10 gave after the learned potential's quench.", "known_error": "It was 4% from the measured density (root mean square) in 45 oxide glasses and dense films.", "g_per_cm3": 2.9}, "thermal_conductivity": {"method": "Calculated by the harmonic theory of Allen and Feldman, in r²SCAN+rVV10 without spin, by our plane-wave PAW DFT code. That relaxed the cell's atoms again at its volume, to 0.003 eV/Å, and found its force constants by perturbation theory, at 500 eV and Γ. They were interpolated to 4×4×4 wavevectors, with the long-ranged forces of the Born charges. A mode's diffusivity sums its couplings to the others by the heat flux, and we gave that sum's delta function a Gaussian's standard deviation of 1.3 meV, which is four spacings of the lower half of the modes. The modes have Bose–Einstein statistics, and the structure is frozen at every temperature. Anharmonicity, the long free paths of sound waves, any electrons' heat and a film's interfaces are left out.", "known_error": "It usually reads low, and it failed its check on films. For about 55 bulk oxide glasses at room temperature, it gave a median 0.8 of the measured value, and 0.65 to 1.1 for eight in ten. About a quarter of those were measured as diffusivities, which we multiplied by our own heat capacities. For 19 oxide and nitride films the median was 0.8 too, but that range was 0.5 to 1.6, and it predicted the changes between one laboratory's films no better than assuming none. In–Zn and In–Ga–Zn oxides read 0.45 to 0.75, and no oxide of Hf or Zr could be checked. Other temperatures are nearly unchecked, and the cold values can be much lower still, as Si₃N₄'s was at 100 K.", "at_300_k_w_per_m_k": 0.939, "along_x_y_and_z_at_300_k_w_per_m_k": [0.965, 0.95, 0.901], "by_temperature_w_per_m_k": {"100 K": 0.479, "150 K": 0.667, "200 K": 0.792, "250 K": 0.877, "300 K": 0.939, "400 K": 1.02, "500 K": 1.07, "600 K": 1.09}}, "dielectric_response": {"method": "Perturbation theory in r²SCAN+rVV10 by our DFT code, on a shifted 2×2×2 mesh, with the ions' part from the harmonic modes at Γ. One soft mode can dominate that part in a cell.", "known_error": "These weren't themselves checked against measurements. In 356 oxide cells both constants were a median 2% above those of a method in VASP, whose static constant erred by about 25% against measured oxides. That one was 1.6 to 1.8 times too high for five of nine films with much La or Zr, and only 0.4 to 0.6 of the four highest measured constants, those of Nb₂O₅, SrTa₂O₆, LaLuO₃ and a bismuth borate.", "electronic_dielectric_constant": 2.73, "static_dielectric_constant": 9.54, "mean_born_charges_e": {"Al": 2.63, "Ca": 2.38, "O": -1.8, "Si": 3.08}}, "run_times": ["r²SCAN+rVV10 relaxation, perturbation theory with a field and Allen–Feldman sums in our DFT code (100 atoms): 381 s on 16 vCPUs (AMD EPYC)."]}